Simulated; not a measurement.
{"formula": "BaMg2As2", "space_group": "P-3m1", "property": "point defect", "of": {"defect": "La on Ba's site"}, "method": {"name": "HSE06 supercell at one k-point, with the atoms held where r²SCAN+rVV10 left them after a search in PBEsol, and corrected for its size", "program": "VASP 6.6.1, with our DFT code for the band gap and the permittivities, and pydefect 0.10.1 for the correction", "known_error": "Twenty donors' levels were 0.13 eV from measured ones on average, but the eight deeper than 0.1 eV were 0.3 off and the worst 1.2."}, "notes": ["Charges from +1 to −1 were calculated, in a supercell of 50 atoms whose images lie 10.9 Å apart. There, at one mean-value k-point, away from Γ, VASP relaxed ten defect structures with PBEsol, and then, with r²SCAN+rVV10, the best at each charge that the defect held. A relaxation stops, often at its first step in the second functional, once it is predicted to gain under 4 meV more in the first or 8 meV in the second, and that gain is counted. One that runs out of steps may have up to 50 meV left. The size correction (after Kumagai and Oba) uses a static permittivity of 13.5 to 15.6 by axis.", "Only the nearest neighbours are listed, so longer bonds may be left out.", "A shallow level's depth isn't the hybrid's own, since the model takes its mass and permittivity from the study in r²SCAN.", "The remaining notes are on the crystal's structure and ground state.", "The gap in r²SCAN+rVV10 is typically 20 to 30% too narrow, by our tests."], "caution": "Some of these results are doubtful; see the notes after them.", "structure": {"cell": {"a": 4.47, "c": 7.724}, "sites": [["Ba", "1a", 0, 0, 0], ["Mg", "2d", "1/3", "2/3", 0.3772], ["As", "2d", "1/3", "2/3", 0.7265]], "relaxed_in": "r²SCAN+rVV10", "starting_structure": "a calculated one from the Materials Project"}, "values": {"host_band_gap_eV": 1.67, "stable_charges": [1, 0], "transition_levels": [{"charges": "+1/0", "above_valence_band_eV": 1.64, "below_conduction_band_eV": 0.03, "kind": "shallow donor"}]}, "ground_state": {"method": "r²SCAN+rVV10", "program": "our DFT code", "energy_above_hull_meV_per_atom": 0, "magnetic_order": "none"}, "notes_on_the_results": {"notes": ["VASP then ran HSE06 on two of the defect's structures and on the perfect cell, with the atoms held. Those are the states that were stable in r²SCAN or might become so, with any other spin that lay lowest in PBEsol but that neither of the two could hold, and the hybrid hasn't tested any other charge. The valence-band top is the perfect cell's highest level, moved by r²SCAN's step from its k-point to the true top, and the gap of 1.7 eV is HSE06's by our DFT code.", "As the Fermi level rises through the gap, the defect's charge goes from +1 to 0. (+1/0) is shallow: no deeper state of its electron was found, and a hydrogen-like model with a calculated band mass of 0.38 free-electron masses binds it by roughly 0.026 eV. No negative state was found to be stable in the gap.", "Counting from the valence-band top, the study from r²SCAN+rVV10's energies, in the same gap, has (+1/0) shallow, about 0.026 eV from the conduction-band bottom by a hydrogen-like model.", "At a charge of +1, it has 6 As at 3.18 to 3.25 Å and 6 Mg at 3.88 Å, where Ba had 6 As at 3.34 Å and 6 Mg at 3.89 Å.", "Where La has a partly filled d or f shell, its levels are less sure, since its structures and spins come from semilocal functionals, and a hybrid too can misplace such a shell. At a charge of −1 the extra electrons spread widely from each of the search's usual starting structures that settled in PBEsol, whose conduction band lies too low. So four distorted starting structures were relaxed again at a k-point where that band lies 0.12 eV higher. None gave a settled structure with those electrons localised in the gap. A DX centre isn't ruled out."]}, "run_times": {"this_property": ["Our DFT code, r²SCAN single point, 2 runs (5 atoms): 5 s (75 k-points) and 10 s (375 k-points) on 4 vCPUs (AMD EPYC).", "Our DFT code, r²SCAN single point with band energies, 4 runs (5 atoms): from 6 s (75 k-points, bands at 12 k-points) to 11 s (75 k-points, bands at 68 k-points) on 4 vCPUs (AMD EPYC), summing to 33 s.", "Our DFT code, HSE06 single point with band energies (5 atoms, 144 k-points, bands at 1 k-point): 24 s on 16 vCPUs (AMD EPYC).", "Our DFT code, r²SCAN DFPT Γ-point phonons, permittivity and Born charges with their ground state (5 atoms, 144 k-points, 320-point k-mesh for the density and further k-points of its own for the field's response): 25 s on 16 vCPUs (AMD EPYC).", "pydefect, finite-size charge corrections, 10 runs: 1 to 3 s each on 4 vCPUs, summing to 22 s.", "Its runs, timed or not, include those on the perfect crystal, and the semilocal search for the defect's structures."]}}